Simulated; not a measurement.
{"fragment": "NO", "formula": "NO", "covered_by": "CO*, 10 in the cell, or 9.8 a nm²", "face": "Ru(0001)", "about": "Part of a network of reactions for the thermal atomic layer deposition of Ru on itself. The slab was cut from the crystal at rev-vdW-DF2's lattice (a = 2.711, c = 4.276 Å), and is 6.4 Å thick, with its lowest 50% of atoms held. In rev-vdW-DF2's tests of this slab with Cl, CO and an adatom, a finer k-mesh than the energies' moved an energy of adsorption by up to 0.01 eV (0.5%), a wider cell (where the site was the same) by 0.01 eV (0.6%), and more held layers by 0.07 eV (3.3%), where the percentages are of those energies' mean size.", "method": "Plane-wave PAW DFT in our DFT code. rev-vdW-DF2 made the structures and vibrations, from starts that learned potentials proposed, and r²SCAN+rVV10, optB88-vdW and RPBE are single points on those structures. optB88-vdW is close kin to rev-vdW-DF2, so their agreement shows little. RPBE has no dispersion, so it binds large fragments too weakly, to the slab and to each other. A star marks what is adsorbed. Energies are electronic, with no zero-point energy unless they say so. PET-MAD ran with D3 dispersion. The slab is Ru64, with its lowest 32 atoms held, in a cell of 1.02 nm² by 22.5 Å, with a dipole correction. Its k-mesh is 2×2 shifted for structures and 3×3 shifted for energies, which are extrapolated from a Gaussian smearing of 0.2 eV. Each energy had a search for lower electronic states. rev-vdW-DF2's also tested for a magnet, and the other methods have spin only where it found one. In a bond or a structure the slab's atoms are marked (s) and the layer's (l), and z is from the slab's highest atom under the layer alone. Atoms count as bonded within 1.22 times the sum of their covalent radii plus 0.1 Å, and hollows of different stacking aren't told apart. Wavenumbers are with the slab held still, so by the reduced mass the stretch of a bond to one of its atoms is too low, by up to about half where that atom is much the lighter. The layer is held still too, so the stretch of a heavy atom's bond to one of its light atoms can be several times too low. The layer's copies are spectators, and whatever the equation names is added to them. Every structure has that same count, which stay whole on the slab but are arranged anew, and its energy is taken against the layer alone, as its own search arranged it, which needn't be the lowest way. What is added can squeeze the spectators into the rest of a small cell, which can cost more than on a wide face at this coverage. Only a metal atom that is added, bare or in a complex, may bond to spectators, and not if one of its ligands is their like. Any other bond to one counts as another species, and so as another step. Whether such a layer would form, or last at a process's temperature, isn't tested here.", "the_layer_alone_in_rev-vdW-DF2": {"copies_by_their_bonds": {"C to 3 Ru": 7, "C to 1 Ru": 3}}, "known_errors": ["Against 9 binding energies of H, O and small molecules on Ru, Rh and Ir, derived from measurements, the mean absolute error was 0.33 eV (29% of the mean size) in rev-vdW-DF2, 0.49 (43%) in r²SCAN+rVV10, 0.33 (29%) in optB88-vdW and 0.29 (25%) in RPBE. In rev-vdW-DF2, all of them were too strong. RPBE's error is mostly that of NH₃ and two alkanes, which it binds too weakly or not at all. In rev-vdW-DF2, 7 differences between them of over 0.2 eV (0.61 on average) were 25% off, and 100% had the right sign. So rev-vdW-DF2 missed our pass mark (0.2 eV and 25%, with differences under 50% off and 85% right in sign). Trends between faces are barely tested. No measured case had a halogen, a precursor or a large ligand, or was on Mo or a compound.", "That check is of clean faces. Among spectators only two values were checked, water's binding among O on Ru and CO's barrier to burning among O on Rh (with 0.44 of a layer, against the measured 0.5), and the mean absolute error was 0.18 eV (20% of the mean size) in rev-vdW-DF2, 0.33 (37%) in r²SCAN+rVV10, 0.18 (21%) in optB88-vdW and 0.27 (30%) in RPBE. These are too few for a pass.", "A lower arrangement may exist. A fragment that is no step's reactant has seldom had such a start.", "Of 161 random states and tops on covered faces, a search twice as long from another seed found one lower by over 0.1 eV for 29 (18%), by 1.12 eV at most, and only a higher one for 25. It found one for 1 of the 2 that had none.", "In 14 random cases with no spin in the narrower cells, VASP's r²SCAN+rVV10 gave the saddles' heights over their two ends within 0.008 eV of this program's on average (1.0% of their mean size), and 0.04 eV at worst."], "search": "The learned potential PET-MAD relaxed 72 starts, and then 32 changes to the lowest. Another learned potential relaxed the lowest again. DFT relaxed 5 of the proposed structures.", "reaction": "NO(g) → NO*", "its_energy_eV": {"covered": {"rev-vdW-DF2": -2.53, "r²SCAN+rVV10": -2.52, "optB88-vdW": -2.5, "RPBE": -1.57, "range": "0.96 eV, 42% of their mean size (0.03 eV without RPBE)", "signs": "agree"}, "clean": {"rev-vdW-DF2": -2.86, "r²SCAN+rVV10": -2.9, "optB88-vdW": -2.79, "RPBE": -2.18}}, "rise_from_the_clean_face_eV": {"rev-vdW-DF2": 0.33, "r²SCAN+rVV10": 0.37, "optB88-vdW": 0.29, "RPBE": 0.61, "range": "0.32 eV, 80% of their mean size (0.08 eV without RPBE)", "signs": "agree"}, "in_rev-vdW-DF2": {"bonded": "N to 3 Ru", "bonded_on_the_clean_face": "N to 3 Ru", "bonds_to_the_slab_Å": {"N1–Ru(s)": [2.06, 2.06, 2.09]}, "own_bonds_Å": {"N1–O2": 1.21}, "bader_charge_e": -0.55, "bader_charges_e": {"N1": -0.19, "O2": -0.36}, "work_function_eV": {"the_layer_alone": 6.91, "with_it": 6.9}, "wavenumbers_cm-1": "165 197 322 363 409 1463", "to_the_nearest_spectators_Å": ["N1–C(l) 3.11", "N1–C(l) 3.15", "N1–C(l) 3.15"], "structure_Å": "N1 0.00 0.00 1.30; O2 -0.01 0.11 2.50; Ru(s) 1.37 -0.80 -0.01; Ru(s) 0.00 1.60 -0.05; Ru(s) -1.38 -0.80 -0.02; C(l) -0.01 -3.06 1.82; C(l) 2.66 1.61 1.84; C(l) 2.73 -1.56 1.51"}, "run_times": ["a search for a fragment's layers with the learned potential PET-MAD (104 atoms): 2,716 s on 16 vCPUs (AMD EPYC).", "anneals by molecular dynamics, and relaxations with a learned potential, and not DFT (84 atoms): 67 s on one shared H100.", "relaxations with a learned potential, and not DFT, 2 runs (84 to 86 atoms): 1 to 2 s each on one shared H100.", "rev-vdW-DF2 relaxation of a slab in our DFT code, 9 runs (84 to 86 atoms): 60 to 303 s each on 16 vCPUs (AMD EPYC, Intel Xeon).", "rev-vdW-DF2 single point on a slab in our DFT code, with a search for lower electronic states, 3 runs (84 to 86 atoms): 22 to 237 s each on 16 vCPUs (AMD EPYC).", "a search for a fragment's poses with the learned potential PET-MAD (66 atoms): 95 s on 16 vCPUs (AMD EPYC).", "a search for a fragment's poses among spectators with the learned potential PET-MAD (86 atoms): 284 s on 16 vCPUs (Intel Xeon).", "r²SCAN+rVV10 single point on a slab in our DFT code, with a search for lower electronic states, 2 runs (84 to 86 atoms): 137 to 195 s each on 16 vCPUs (AMD EPYC, Intel Xeon).", "optB88-vdW single point on a slab in our DFT code, with a search for lower electronic states, 2 runs (84 to 86 atoms): 42 to 45 s each on 16 vCPUs (AMD EPYC).", "RPBE single point on a slab in our DFT code, with a search for lower electronic states, 2 runs (84 to 86 atoms): 32 to 161 s each on 16 vCPUs (AMD EPYC, Intel Xeon).", "rev-vdW-DF2 force constants of an adsorbate by finite differences in our DFT code (86 atoms): 191 s on 16 vCPUs (AMD EPYC)."]}